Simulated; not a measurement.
{"formula": "Ti2Rh2Cu2InAl", "space_group": "P-4m2", "property": "orbital make-up of the electronic states", "method": {"name": "r²SCAN, with Löwdin's projections of the states", "program": "our DFT code", "known_error": "In our tests on 61 crystals, our DFT code and VASP agreed within 0.05 eV on a centre and 1 point on a share nine times in ten, but another choice of orbitals often changes a share by 10 to 60% of itself, and typically moves a centre by 0.1 eV, or by 0.3 for an early metal's d and 0.7 for a metal's p."}, "notes": ["Our DFT code projects the states on free atoms' orbitals, made orthogonal by Löwdin's method, and our own script averages over energy, so counts and shares are approximate.", "A shell's centre is the mean energy of the middle 80% of its filled states, over all its element's atoms, and its marks are the means around their 10% and 90% points. Its count includes its share of the bonds, so a formally empty shell has one too.", "Energies are from the Fermi level, and states are counted down to −12 eV, or −17 for Ti 3d, In 5s, In 5p and Al 3p. A shell may have gaps between its marks, so its centre is a mean and needn't be a level. Weight in a distant band can pull a mark far out, and the centre too.", "Densities of states are of both spins, and are converged to about 5%, except beside narrow peaks and in dips. Those at the Fermi level are averaged over about 0.1 eV, so beside a steep edge they take in its tail.", "The rest of the states lies in shells that aren't named, such as most elements' outer s, or in no orbital, as between the atoms. Most metals' empty p shells aren't projected on, so their neighbours' counts and shares take in part of that weight.", "These states are calculated without spin–orbit coupling, which would split In 5p."], "structure": {"cell": {"a": 4.292, "c": 6.331}, "sites": [["Ti", "1a", 0, 0, 0], ["Ti", "1c", 0.5, 0.5, 0.5], ["Rh", "2g", 0, 0.5, 0.2709], ["Cu", "2g", 0, 0.5, 0.7327], ["In", "1b", 0.5, 0.5, 0], ["Al", "1d", 0, 0, 0.5]], "relaxed_in": "r²SCAN", "starting_structure": "a calculated one from the Open Quantum Materials Database"}, "values": {"filled_shells": {"Ti 3d": {"electrons_per_atom": 2.8, "centre_eV": -2.12, "lower_mark_eV": -4.9, "upper_mark_eV": -0.2}, "Rh 4d": {"electrons_per_atom": 8.4, "centre_eV": -2.93, "lower_mark_eV": -4.6, "upper_mark_eV": -1.4}, "Cu 3d": {"electrons_per_atom": 9.7, "centre_eV": -3.46, "lower_mark_eV": -4.3, "upper_mark_eV": -2.3}, "In 5s": {"electrons_per_atom": 1.2, "centre_eV": -6.69, "lower_mark_eV": -8.5, "upper_mark_eV": -2.2}, "In 5p": {"electrons_per_atom": 2.7, "centre_eV": -3.24, "lower_mark_eV": -5.9, "upper_mark_eV": -0.5}, "Al 3p": {"electrons_per_atom": 2.6, "centre_eV": -3.42, "lower_mark_eV": -5.9, "upper_mark_eV": -0.5}}, "states_at_the_fermi_level_per_eV_per_atom": 0.75, "mean_states_per_eV_per_atom_in_ranges_from_the_fermi_level": {"−1.5 to 0 eV": 0.56, "−0.3 to 0 eV": 0.78, "0 to 0.3 eV": 0.68, "0 to 1.5 eV": 0.69}, "shares_at_the_fermi_level_percent": {"Ti 3d": 53, "Rh 4d": 15, "Cu 3d": 9, "Al 3p": 8, "In 5p": 7, "the rest": 7}, "states_at_the_fermi_level_per_eV_per_atom_of_its_element": {"Ti 3d": 1.6, "Rh 4d": 0.46, "Cu 3d": 0.28, "In 5s": 0.025, "In 5p": 0.44, "Al 3p": 0.46}}, "ground_state": {"method": "r²SCAN", "program": "our DFT code", "energy_above_hull_meV_per_atom": 66, "magnetic_order": "none"}, "notes_on_the_results": {"notes": ["Within 1.5 eV of the Fermi level the density of states, per eV and atom and averaged over about 0.1 eV, is highest (1.56) at the upper end of that range. Within 1.5 eV of the Fermi level it is lowest (0.19) at +0.50 eV."]}, "run_times": {"this_property": ["Our DFT code, r²SCAN single point with density of states (8 atoms, 384 k-points, 2,475-point k-mesh for the density of states): 61 s on 4 vCPUs (AMD EPYC)."]}}